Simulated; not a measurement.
{"formula": "Sc6Rh5Ga", "space_group": "Immm", "property": "relaxed structure and formation energy", "method": {"name": "r²SCAN", "program": "dft", "known_error": "On alloys and other crystals with few anions or none in our tests, it missed measured formation enthalpies by 0.05 eV per atom and volumes by 1.5% on average. Its competing phases and elements may have used any of our builds. Put on one zero, their energies agreed within 0.13 meV per atom in nine of ten, but about one magnetic run in fifty ended in another state."}, "notes": ["A learned potential took the relaxation's first steps, and DFT finished it. No distortion of lower symmetry was looked for, except any that an order of spins or orbitals brings, so the crystal may be unstable against one.", "The hull is built from a list of measured and predicted phases of these elements, in the same method. Most of those were relaxed by a learned potential and then loosely by DFT, which in a few left the potential's cell as it was.", "In our tests the cohesive energies of 22 transition metals missed by 0.4 eV per atom on average, and a compound carries its elements' errors in proportion.", "The states at the Fermi level are averaged over about 0.1 eV.", "A label such as Sc1 counts that element's sites, in the structure's order.", "The formation energy is relative to hcp Sc (ferromagnetic in r²SCAN, unlike the real metal; the moments lower that metal by about 40 meV per Sc atom), fcc Rh and α-Ga.", "Our list of phases has no other structure of this formula, so none was compared."], "values": {"formation_energy_eV_per_atom": -0.971, "energy_above_hull_meV_per_atom": 38, "cohesive_energy_eV_per_atom": 5.49, "band_gap_eV": 0.0, "states_at_fermi_level_per_eV_per_atom": 0.46, "unenhanced_sommerfeld_coefficient_mJ_per_K2_per_mol_of_atoms": 1.09, "density_g_per_cm3": 6.98, "volume_Å3_per_atom": 16.93, "magnetic_order": "none", "dimensions_of_bonding": 3, "is_polar": false, "nearest_neighbours_Å": {"Sc–Rh": 2.77, "Sc–Ga": 2.82}, "neighbours": {"Sc1": "6 Rh (2 at 2.77, 2 at 2.78 and 2 at 2.82 Å), 2 Ga at 2.82 Å and 6 Sc (1 at 3.14, 4 at 3.26 and 1 at 3.32 Å)", "Sc2": "7 Rh at 2.78 to 2.82 Å, 1 Ga at 2.84 Å and 6 Sc (3 at 3.19, 2 at 3.26 and 1 at 3.27 Å)", "Rh1": "8 Sc (4 at 2.77 and 4 at 2.82 Å), 2 Ga at 3.23 Å and 4 Rh at 3.24 Å", "Rh2": "8 Sc (2 at 2.78 and 6 at 2.79 Å) and 6 Rh (2 at 3.23 and 4 at 3.24 Å)", "Rh3": "8 Sc (2 at 2.78, 4 at 2.81 and 2 at 2.82 Å), 2 Ga at 3.23 Å and 4 Rh (2 at 3.23 and 2 at 3.24 Å)", "Ga": "8 Sc (4 at 2.82 and 4 at 2.84 Å) and 6 Rh at 3.23 Å"}, "lowest_mixture_of_other_formulas": [{"formula": "ScRh", "space_group": "Pm-3m", "share_of_atoms": 0.833, "formation_energy_eV_per_atom": -1.075, "structure_is_from": "the Materials Project"}, {"formula": "ScGa", "space_group": "Cmcm", "share_of_atoms": 0.167, "formation_energy_eV_per_atom": -0.683, "structure_is_from": "the Materials Project"}], "energy_above_that_mixture_meV_per_atom": 38}, "structure": {"cell": {"a": 4.569, "b": 6.463, "c": 13.758}, "sites": [["Sc", "4g", 0, 0.2431, 0], ["Sc", "8l", 0, 0.2529, 0.3309], ["Rh", "2b", 0, 0.5, 0.5], ["Rh", "4i", 0, 0, 0.1669], ["Rh", "4j", 0.5, 0, 0.3341], ["Ga", "2c", 0.5, 0.5, 0]], "relaxed_in": "r²SCAN", "before_relaxation": {"source": "a calculated one from the Alexandria database", "space_group": "Immm", "cell": {"a": 4.57, "b": 6.547, "c": 13.8}, "sites": [["Sc", "4g", 0, 0.2425, 0], ["Sc", "8l", 0, 0.253, 0.3311], ["Rh", "2b", 0, 0.5, 0.5], ["Rh", "4i", 0, 0, 0.1673], ["Rh", "4j", 0.5, 0, 0.3349], ["Ga", "2c", 0.5, 0.5, 0]]}}, "notes_on_the_results": {"notes": ["No lower state came from starting with parallel or opposed spins."]}, "run_times": {"relaxation_and_ground_state": ["The learned potential PET-MAD, first guess at the structure, which DFT may not use (12 atoms): 14 s on 4 vCPUs (AMD EPYC).", "r²SCAN single point, 9 runs (12 atoms): from 7 s (160 k-points, light settings) to 19 s (160 k-points, spin-polarised, light settings) on 4 vCPUs (AMD EPYC), summing to 2.1 min.", "r²SCAN single point, 2 runs: 11 s (12 atoms, 480 k-points) and 28 s (24 atoms, 80 k-points, spin-polarised, light settings) on 16 vCPUs (AMD EPYC).", "r²SCAN relaxation, 2 runs (12 atoms): 8 s (192 k-points, 4 steps) and 22 s (480 k-points, 5 steps) on 16 vCPUs (AMD EPYC).", "r²SCAN single point with band energies (12 atoms, 240 k-points, bands at 193 k-points): 14 s on 16 vCPUs (AMD EPYC).", "Together these used 31 vCPU-minutes."]}}